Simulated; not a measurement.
{"formula": "Li3VO4·6H2O", "space_group": "R3", "property": "lattice thermal conductivity", "of": {"temperature_K": 600}, "method": {"name": "the phonons' Boltzmann equation with three-phonon, four-phonon and isotope scattering, and wave-like tunnelling between branches, on forces from r²SCAN", "program": "The DFT code, phono3py 4.13 and FourPhonon 1.3, with our own scripts for the force constants", "known_error": "In our tests near 300 K, some in PBEsol, crystals that were too anharmonic for this method or had imaginary modes came out at 0.3 to 4 times the measured value."}, "notes": ["The crystal is taken as perfectly ordered, and any mixing of its elements on one kind of site, as in a solid solution, would usually lower the conductivity, and greatly if their masses differ widely.", "An element's sites are numbered in the order in which the structure lists them.", "Wavevectors q are in the reciprocal axes of the conventional cell.", "The remaining notes are on the crystal's structure and ground state.", "In a chromate or an alkali metal's vanadate, the gap in r²SCAN can be too wide, as four were by 15 to 23% in our tests."], "caution": "Some of these results are doubtful; see the notes after them.", "structure": {"cell": {"a": 9.581, "c": 8.663}, "sites": [["Li", "9b", 0.0385, 0.8146, 0], ["V", "3a", 0, 0, 0.564], ["O", "3a", 0, 0, 0.3662], ["O", "9b", 0.0102, 0.7609, 0.2242], ["O", "9b", 0.1646, 0.4624, 0.6022], ["O", "9b", 0.1822, 0.0344, 0.6323], ["H", "9b", 0.0017, 0.8491, 0.2767], ["H", "9b", 0.0854, 0.3462, 0.618], ["H", "9b", 0.1191, 0.781, 0.2553], ["H", "9b", 0.1726, 0.4724, 0.4873]], "relaxed_in": "r²SCAN", "starting_structure": "a calculated one from the Materials Project"}, "values": {"conductivity_W_per_m_K": null}, "ground_state": {"method": "r²SCAN", "program": "dft", "energy_above_hull_meV_per_atom": 5, "magnetic_order": "none"}, "notes_on_the_results": {"notes": ["The conductivity isn't settled, since the calculation gives its phonons a mean width of 14.6% of their frequencies, which is too wide for the method, whose limit is 8%. That width may be the method's error, since the crystal has stiff bonds, with phonons up to 3262 cm⁻¹, and where such bonds swing, as in a molecular ion, this method can overstate four-phonon scattering. Without four-phonon scattering, whose calculated rates are unsure once they are so high, the mean width would be 4.6%. The fitted force constants give no imaginary phonon.", "The solution itself came to 2.31 W/(m K), as a mean over directions. That and the figures below may be far off, and count as no values. In our tests, crystals that were too anharmonic mostly came out at 0.4 to 0.9 times their measured conductivities, but CuI at 4 times. The force constants were fitted to the forces in 92 randomly displaced supercells, with Born charges found by perturbation theory with r²SCAN.", "By direction, the solution came to 2.32 W/(m K) in the plane of a and b, and 2.28 along c.", "The heat capacity is 3.25 MJ/(m³ K). In displacements as large as classical thermal motion's, the cubic forces are 30% of the harmonic ones. The strongest bonds set that figure, which says little of a loosely held atom. Over all the modes, most of which carry little heat, the phonons' widths are on average 14.6% of their frequencies, and would be 4.6% without four-phonon scattering. Four-phonon collisions make 30% of the scattering of those that carry the heat.", "Half of the heat is carried by phonons below 47 cm⁻¹, and nine tenths below 158, in a spectrum that reaches 3262 and whose widest gap runs from 1710 to 2992. Half is carried by free paths of over 13 nm, in modes that hold 0.34% of the heat capacity. Half is carried by phonons that are faster than 2.8 km/s, and half by those that live longer than 3.7 ps. These medians follow whichever modes still carry the heat, so more scattering can raise them.", "By frequency, in steps of 25 cm⁻¹ from zero, the shares of the heat are 10, 45, 25, 6, 2, 2, 2, 2, 2 and 2%, with 3% above 250. By branch, counted from the lowest at each wavevector, the first 6 carry 31, 30, 24, 1, 1 and 1%, and the other 72 together 13%.", "These are the 8 modes with the largest shares of the heat on this mesh of 375 wavevectors, each with its number of equivalent wavevectors, its frequency, speed and lifetime, and their joint share: branch 3 at q = (1/5, 0, 0), ×6, 47 cm⁻¹, 5.6 km/s, 4.8 ps, 8.5%; branch 2 at q = (1/5, 0, 0), ×6, 27 cm⁻¹, 3.3 km/s, 10 ps, 6.3%; branch 1 at q = (1/5, 0, 0), ×6, 19 cm⁻¹, 2.8 km/s, 13 ps, 5.8%; branch 3 at q = (1/5, 0, 1/5), ×6, 64 cm⁻¹, 5.0 km/s, 3.1 ps, 3.9%; branch 3 at q = (0, 1/5, 1/5), ×6, 61 cm⁻¹, 4.8 km/s, 3.2 ps, 3.7%; branch 3 at q = (0, 0, 1/5), ×2, 46 cm⁻¹, 5.5 km/s, 6.0 ps, 3.7%; branch 2 at q = (0, 1/5, 1/5), ×6, 36 cm⁻¹, 3.1 km/s, 7.4 ps, 3.6%; branch 1 at q = (1/5, 0, 1/5), ×6, 29 cm⁻¹, 2.8 km/s, 8.7 ps, 3.5%. The modes nearest Γ also stand for the longer waves that the mesh misses, so their shares, and those of the lowest frequencies, depend on the mesh. The four-phonon rates are sampled at random, so the lifetime and share of a mode that is scattered mostly that way can be far off.", "It would be 20% higher without four-phonon scattering, the same with one isotope of each element, and the same by relaxation times, which treat every collision as resisting the flow. Tunnelling between modes gives 61% of it, or 1.4 W/(m K), which is left out of the shares of the heat above. Our own correction for the longest sound waves, which phono3py's mesh samples poorly, gives 8% of the conductivity. In grains of 100 nm, whose walls scatter every phonon, it is 2.17 W/(m K), or 94% as much. That includes 1.4 W/(m K) of tunnelling, which was calculated again with the walls' scattering added to the modes' widths. Of the heat in those grains, tunnelling aside, half is carried below 50 cm⁻¹ and nine tenths below 176, and the lowest three branches carry 82%. With tunnelling, the conductivity within such a grain is 2.19 W/(m K) along a, 2.19 along b and 2.13 along c. Tunnelling isn't calculated again for the mean values without four-phonon scattering and with one isotope of each element, but is held at 1.4 W/(m K).", "By the fitted force constants, the lowest optical mode at Γ is 103 cm⁻¹, with 87% of its kinetic energy on O (29% on O4 and 22% on O2); and the lowest mode of the waves that double the cell, at q = (1/2, 0, 1/2), is 57 cm⁻¹, with 66% of its kinetic energy on O (30% on O4 and 20% on O3) and 26% on V. A mode can be low because its atoms are heavy, so these shares needn't show which atom is held most loosely.", "At 600 K its phonons are strongly damped. Heat then also shifts their frequencies, which is left out, and can change the value by a third or more. The widths and the four-phonon share may be too high, and the conductivity too low, since the crystal has stiff bonds, with phonons up to 3262 cm⁻¹, and where such bonds swing, as in a molecular ion, this method can overstate four-phonon scattering. Hydrogen's zero-point motion is large, and its effect on the force constants is left out. In our test, r²SCAN gave LiH 1.5 times its measured conductivity, and NaH 3 times a pressed pellet's.", "A separate calculation of its harmonic spectrum, by frozen waves, found no imaginary mode at its own wavevectors."]}, "run_times": {"this_property": ["Drawing of randomly displaced supercells: 4 s on 4 vCPUs (AMD EPYC).", "r²SCAN single point, 84 runs: from 5 s (104 atoms, 4 k-points) to 15 s (130 atoms, 2×2×2 k-mesh) on 16 vCPUs, summing to 13 min.", "r²SCAN single point, 12 runs: from 9 s (104 atoms, 2 k-points) to 15 s (78 atoms, 4 k-points) on 4 vCPUs (AMD EPYC), summing to 2.5 min.", "r²SCAN DFPT permittivity and Born charges with their ground state (26 atoms, 54 k-points, further k-points of its own for the field's response): 13 s on 16 vCPUs (AMD EPYC).", "phono3py and FourPhonon, phonon Boltzmann transport with three-phonon scattering and randomly sampled four-phonon processes, after a fit of force constants to given forces (26 atoms, 375 three-phonon q-points): 16 min on 16 vCPUs (AMD EPYC).", "Together these used 8.0 vCPU-hours."]}}